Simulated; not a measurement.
{"formula": "Ca4Mn2O7", "space_group": "Cmce", "property": "magnetic ordering temperature, exchange couplings and magnons", "method": {"name": "r²SCAN linear response, with a classical Monte Carlo", "program": "The DFT code and UppASD 6.0.2", "known_error": "On insulators it came within a fifth of the measured ordering temperature for 10 of 16 in our first test, but within a quarter for only 3 of 11 in a second, where it gave 0.5 to 5 times the measured one."}, "notes": ["The spins are turned slightly, with all the electrons free to relax, and the energy is mapped on E = −Σ J e·e over pairs of unit vectors, so a positive J favours parallel spins.", "The magnons are from linear spin-wave theory without anisotropy.", "The response is on a k-mesh of 81 points, with 272 empty bands and a smearing of 0.05 eV.", "The response leaves out the U with which the crystal was relaxed.", "The Curie–Weiss temperature is much rougher than an ordering temperature, and can have the wrong sign where couplings compete.", "A coupling's neighbours are the number of such pairs that an atom of its first site has, on average.", "With the same couplings, quantum spins S would have mean-field and Curie–Weiss temperatures (S + 1)/S times as large as these classical ones.", "For Cr, Mn, Fe and Ni, r²SCAN's couplings are about 1.1 to 1.7 times too strong (judging by Alaei et al., arXiv:2504.15764). Classical spins order too low, which partly hides that in the temperature.", "The remaining notes are on the crystal's structure and ground state.", "In our tests on oxides, the gap in r²SCAN with a U missed measured ones by 0.5 eV on average, and was about as often too wide as too narrow.", "r²SCAN+U can choose the wrong magnetic order, or give one to a crystal that really has none."], "caution": "Some of these results are doubtful; see the notes after them.", "values": {"neel_temperature_K": 206, "mean_field_temperature_K": 402, "curie_weiss_temperature_K": -411, "model_keeps_the_order": true, "magnon_bandwidth_meV": 63, "fastest_magnon_speed_km_per_s": 25, "slowest_magnon_speed_km_per_s": 4.9, "mean_spins_with_what_they_induce_μB": {"Mn": 3.79}, "chief_couplings": [{"pair": "Mn–Mn", "distance_Å": 3.47, "neighbours": 1, "spins": "opposed", "J_meV": -32.0}, {"pair": "Mn–Mn", "distance_Å": 3.65, "neighbours": 2, "spins": "opposed", "J_meV": -19.6}, {"pair": "Mn–Mn", "distance_Å": 3.78, "neighbours": 1, "spins": "opposed", "J_meV": -33.6}, {"pair": "Mn–Mn", "distance_Å": 5.03, "neighbours": 2, "spins": "parallel", "J_meV": -4.6}, {"pair": "Mn–Mn", "distance_Å": 5.27, "neighbours": 2, "spins": "parallel", "J_meV": 0.5}, {"pair": "Mn–Mn", "distance_Å": 6.65, "neighbours": 4, "spins": "parallel", "J_meV": 0.22}, {"pair": "Mn–Mn", "distance_Å": 7.44, "neighbours": 2, "spins": "parallel", "J_meV": 2.5}]}, "structure": {"cell": {"a": 12.224, "b": 5.266, "c": 10.055}, "sites": [["Ca", "16g", 0.1516, 0.2128, 0.1246], ["Mn", "8f", 0, 0.2297, 0.376], ["O", "4a", 0, 0, 0], ["O", "8f", 0, 0.0853, 0.6998], ["O", "16g", 0.1604, 0.2297, 0.3809]], "relaxed_in": "r²SCAN+U (U = 1.7 eV on Mn)", "starting_structure": "a calculated one from the Materials Project"}, "ground_state": {"method": "r²SCAN+U", "program": "dft", "energy_above_hull_meV_per_atom": 28, "magnetic_order": "antiferromagnetic"}, "notes_on_the_results": {"notes": ["In this calculation it is an insulator.", "All of one atom's couplings add up to: Mn +104 meV. In such a sum each counts as positive where it favours this order. The model fades them out between 7 and 14 Å, and each sum is of the faded ones, though the chief couplings are given whole. In the model, parallel spins lie 105 meV per spin above this order, with the structure held.", "In the model this order is stable against every small turn, so no spiral, canting or other order lies lower.", "In one direction its order has next to no stiffness, since its layers or chains are hardly coupled or since couplings cancel, and a lone layer or chain of such spins never quite orders. So the Monte Carlo's figure is only an estimate: the temperature at which the order spreads across the finite sample that was simulated, or across one of its layers. Whether and where the real crystal orders would depend on its anisotropy and on quantum fluctuations, which are left out."]}, "run_times": {"this_property": ["r²SCAN single point (26 atoms, 75 k-points, spin-polarised, light settings): 43 s on 16 vCPUs (AMD EPYC).", "r²SCAN single point with exchange couplings (26 atoms, 81 k-points, spin-polarised): 6.5 min on 16 vCPUs (AMD EPYC).", "UppASD, classical Heisenberg Monte Carlo temperature scan with the model's ground state and spin waves (4 spins and 260 couplings per cell, supercells of some thousands of spins): 17 s on 16 vCPUs (Intel Xeon).", "Together these used 2.0 vCPU-hours."]}}